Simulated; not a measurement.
{"formula": "CsMnSeBr6", "space_group": "P1", "property": "orbital make-up of the electronic states", "method": {"name": "r²SCAN+U+rVV10 (U = 1.7 eV on Mn), with Löwdin's projections of the states", "program": "our DFT code", "known_error": "In our tests on eleven compounds of Cr to Ni, VASP's U, which acts on other orbitals than our DFT code's, gave the d states 1 to 9 points more of the valence edge, in one made the lowest empty state another band's, and moved the d states' centre up by up to 0.4 eV and the anion's p down by up to 0.6 in the five where those were compared, while another choice of orbitals often changes a share by 10 to 60% of itself."}, "notes": ["Our DFT code projects the states on free atoms' orbitals, made orthogonal by Löwdin's method, and our own script averages over energy, so counts and shares are approximate.", "A shell's centre is the mean energy of the middle 80% of its filled states, over all its element's atoms, and its marks are the means around their 10% and 90% points. Its count includes its share of the bonds, so a formally empty shell has one too.", "Energies are from the valence-band top, and states are counted down to −12 eV, or −17 for Cs 5p, Se 4p and Br 4p. A shell may have gaps between its marks, so its centre is a mean and needn't be a level. Weight in a distant band can pull a mark far out, and the centre too.", "The U lowers the filled states of the shell that it acts on and raises the empty ones, so these figures depend on its size.", "The shares of the highest filled and the lowest empty state are means over any states that are degenerate with them. Those within 0.3 eV can differ, since a flatter band nearby can outweigh that state.", "The rest of the states lies in shells that aren't named, such as most elements' outer s, or in no orbital, as between the atoms. Most metals' empty p shells aren't projected on, so their neighbours' counts and shares take in part of that weight.", "The empty d shell of Cs isn't projected on, so the other atoms' shares take in part of that weight.", "These states are calculated without spin–orbit coupling, which would split Br 4p, Cs 5p and Se 4p.", "The remaining notes are on the crystal's structure and ground state.", "In our tests on five chlorides and bromides, the gap in r²SCAN with a U was up to 1.5 eV too narrow.", "r²SCAN+U+rVV10 can choose the wrong magnetic order, or give one to a crystal that really has none."], "caution": "The crystal's structure or ground state is in some doubt; see the notes after the results.", "structure": {"cell": {"a": 6.711, "b": 7.085, "c": 7.274, "alpha": 96.72, "beta": 93.71, "gamma": 117.26}, "sites": [["Cs", "1a", 0, 0, 0], ["Mn", "1a", 0.7354, 0.4746, 0.2853], ["Se", "1a", 0.3687, 0.5934, 0.6056], ["Br", "1a", 0.1207, 0.5592, 1.2134], ["Br", "1a", 0.4008, 0.2172, 0.4182], ["Br", "1a", 0.5604, 0.4387, 0.9582], ["Br", "1a", 0.4482, -0.0707, -0.2132], ["Br", "1a", 0.7921, -0.1771, 0.4781], ["Br", "1a", 0.9924, 0.4004, 0.6782]], "relaxed_in": "r²SCAN+U+rVV10 (U = 1.7 eV on Mn)", "starting_structure": "a calculated one from the Alexandria database"}, "values": {"filled_shells": {"Cs 5p": {"electrons_per_atom": 6.0, "centre_eV": -7.18, "lower_mark_eV": -7.3, "upper_mark_eV": -7.1}, "Mn 3d": {"electrons_per_atom": 5.2, "centre_eV": -3.24, "lower_mark_eV": -4.0, "upper_mark_eV": -1.0}, "Se 4p": {"electrons_per_atom": 3.5, "centre_eV": null, "lower_mark_eV": null, "upper_mark_eV": -0.5}, "Br 4p": {"electrons_per_atom": 5.4, "centre_eV": -1.96, "lower_mark_eV": -4.2, "upper_mark_eV": -0.8}}, "shares_within_0.3_eV_of_the_valence_band_top_percent": {"Br 4p": 64, "Se 4p": 24, "Mn 3d": 10, "the rest": 2}, "shares_within_0.3_eV_of_the_conduction_band_bottom_percent": {"Se 4p": 50, "Br 4p": 45, "Mn 3d": 2, "the rest": 3}, "shares_of_the_highest_filled_state_percent": {"Br 4p": 58, "Se 4p": 37, "Mn 3d": 4, "the rest": 2}, "shares_of_the_lowest_empty_state_percent": {"Se 4p": 56, "Br 4p": 40, "Mn 3d": 1, "the rest": 4}}, "ground_state": {"method": "r²SCAN+U+rVV10", "program": "our DFT code", "energy_above_hull_meV_per_atom": 111, "magnetic_order": "antiferromagnetic"}, "notes_on_the_results": {"notes": ["Part of Se 4p lies far down, among the s bands, which pull its lower mark down to −8.5 eV, and can pull its centre too, which comes out at −4.05 eV, so neither is given as a value.", "The highest energy at which Cs 5p holds most of the states is −7.07 eV, and the next band begins 1.80 eV above that.", "The remaining notes are on the crystal's structure and ground state.", "The crystal's relaxation moved far from the starting structure."]}, "run_times": {"this_property": ["Our DFT code, r²SCAN+U+rVV10 single point with density of states (18 atoms, 80 k-points, 336-point k-mesh for the density of states, spin-polarised): 8.2 min on 16 vCPUs (Intel Xeon)."]}}